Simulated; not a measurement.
{"formula": "MoSe2", "space_group": "P6_3/mmc", "property": "a dopant's or impurity's charge states, levels and formation energy", "of": {"defect": "Cl on Se's site"}, "series": ["Guests on Se's site in MoSe2 (P6_3/mmc)", "Cl on Se's site in different crystals"], "results": {"r²SCAN+rVV10": {"method": {"name": "r²SCAN+rVV10 supercell at one k-point, searched from several starting structures in PBEsol, corrected for its size, and set against HSE06's band edges, with the energies of the states that are stable or nearly so from a larger supercell of 114 atoms at four k-points", "program": "VASP 6.6.1 for the supercells and the alignment of the band edges, and our DFT code for the host's permittivities, gap in HSE06 and competing phases, with our own scripts for the search, the relaxations and the size correction", "known_error": "As it's run here, 16 levels of single donors were 0.12 eV from measured ones on average, or 39% of their mean depth. It gave no value for 4 more, which may be the harder ones. The tests of the method as it's run here weren't blind: the calculation, and our rules for which values count, were refined after results on those cases had been seen, though nothing was fitted to them. With earlier builds and no larger supercell, a blind test missed our pass mark on 20 donors, whose depths were 0.15 eV from measured ones on average (75% of the mean depth). Formation energies were checked only for 8 interstitial 3d metals in Si, and were 0.43 eV (16%) from measured ones on average, and mostly too low.", "formation_energies": "They are VASP's, all lowered by 0.04 eV, which is our DFT code's difference from it on single points at a charge of +1, each with its own elements. That is because VASP's PAW files here are lighter."}, "values": {"host_band_gap_in_HSE06_eV": 1.39, "stable_charges": [1, 0, -1], "transition_levels": [{"charges": "+1/0", "above_valence_band_eV": 1.09, "below_conduction_band_eV": 0.31}, {"charges": "0/-1", "above_valence_band_eV": 1.34, "below_conduction_band_eV": 0.05}], "formation_energy_with_fermi_level_at_valence_band_top_eV": {"+1": 0.27, "0": 1.35, "-1": 2.7}, "formation_energy_with_fermi_level_in_mid_gap_eV": 0.96, "growth_for_these_energies": {"favours_the_defect": "most", "chemical_potentials_from_elements_at_0_K_eV": {"Cl": -1.8, "Se": -1.13}, "in_equilibrium_with": ["solid MoCl₂ from the Materials Project"]}, "unpaired_electrons": {"+1": 0, "0": 1, "-1": 2}, "capture_of_a_carrier": {"check_of_the_relaxation_energy": {"method": "r²SCAN+rVV10 in VASP, on its own structures, corrected for each cell's size", "in_the_first_supercell_at_one_k_point_eV": 0.11, "in_114_atoms_with_four_k_points_eV": 0.11}, "charge_before": 0, "captures": "hole", "zero_phonon_line_eV": 1.09, "relaxation_energy_eV": 0.11, "mean_phonon_energy_meV": 28, "huang_rhys_factor": 4.0, "classical_barrier_to_nonradiative_capture_eV": 2.14, "emission_peak_if_radiative_eV": 0.97, "emission_width_at_300_K_eV": 0.19}}, "bader_charges": {"method": "Bader's partition of r²SCAN+rVV10's density in our DFT code, on VASP's structures and spins, in units of e. They are usually much smaller than formal charges.", "by_the_cell's_charge": {"+1": {"guest": -0.55, "atom_that_it_replaces": -0.53, "nearest_neighbours": [{"element": "Mo", "count": 3, "mean_charge": 1.11, "in_the_perfect_crystal": 1.07}]}, "0": {"guest": -0.58, "atom_that_it_replaces": -0.53, "nearest_neighbours": [{"element": "Mo", "count": 3, "mean_charge": 1.09, "in_the_perfect_crystal": 1.07}]}, "−1": {"guest": -0.62, "atom_that_it_replaces": -0.53, "nearest_neighbours": [{"element": "Mo", "count": 3, "mean_charge": 1.06, "in_the_perfect_crystal": 1.07}]}}}, "second_code": {"method": "Our DFT code repeated the stable states in r²SCAN+rVV10 as single points on VASP's structures and spins, with its own PAW files and its own energies of the elements. It then searched each for a lower electronic state, with the spin free and the atoms held. The structures, the band edges, any change in a larger supercell and any hydrogen-like estimate are taken from the first calculation, so those aren't checked.", "levels_above_valence_band": {"(+1/0)": {"VASP_eV": 1.09, "dft_eV": 1.09, "difference_as_percent_of_the_gap": 0.3}, "(0/−1)": {"VASP_eV": 1.34, "dft_eV": 1.35, "difference_as_percent_of_the_gap": 0.4}}, "formation_energy_from_the_elements_in_mid_gap": {"VASP_eV": 0.34, "dft_eV": 0.3, "difference_as_percent": -11.3}, "search_by_charge": {"+1": "It found no state more than 0.05 eV lower.", "0": "It found no state more than 0.05 eV lower.", "−1": "It found no state more than 0.05 eV lower."}}, "g0w0": {"method": "Our DFT code ran G₀W₀ from r²SCAN, without spin–orbit coupling, on the host's own cell, with a k-mesh of 5×5×2, and on the defect's closed shells, with the supercell's 54 sites and one k-point. A closed shell's quasiparticle gives the level with the atoms held, and our own code corrects that for the cell's size, taking its charge as a point. It also adds the change that treating the layers as dielectric slabs makes to r²SCAN+rVV10's level in that cell. VASP's energy of the relaxation that follows is added where an electron leaves, and subtracted where one arrives. A level that takes several electrons at once is the mean of its steps. These levels weren't converged in the cell's size or checked against measurements, and a d or f level can depend strongly on the functional from which G₀W₀ starts.", "host's_gap_eV": 1.3, "levels": {"(+1/0)": {"r²SCAN+rVV10's_level_as_percent_of_HSE06's_gap": 78, "G₀W₀'s_level_above_its_valence_band_eV": 1.03, "as_percent_of_its_gap": 79, "steps": [{"from_charge": 1, "to_charge": 0, "G₀W₀'s_level_with_the_atoms_held_eV": 1.16, "r²SCAN+rVV10's_relaxation_energy_eV": 0.13, "change_in_a_larger_supercell_eV": 0.01}]}}}}, "HSE06": {"method": {"name": "HSE06 supercell at one k-point, with the atoms relaxed from where r²SCAN+rVV10 left them after a search in PBEsol, and corrected for its size, with r²SCAN+rVV10's changes of energy in a larger supercell of 114 atoms at four k-points", "program": "Our DFT code, after the semilocal runs in VASP 6.6.1, with our own scripts for the search, the relaxations and the size correction", "known_error": "As it's run here, 19 levels of single donors were 0.10 eV from measured ones on average, or 32% of their mean depth. It gave no value for 1 more, which may be the harder ones. The tests of the method as it's run here weren't blind: the calculation, and our rules for which values count, were refined after results on those cases had been seen, though nothing was fitted to them. With an earlier build of VASP, no larger supercell and the atoms held, a blind test missed our pass mark on 20 donors, whose depths were 0.13 eV from measured ones on average (59% of the mean depth)."}, "values": {"host_band_gap_eV": 1.41, "stable_charges": [1, 0, -1], "transition_levels": [{"charges": "+1/0", "above_valence_band_eV": 0.98, "below_conduction_band_eV": 0.43}, {"charges": "0/-1", "above_valence_band_eV": 1.27, "below_conduction_band_eV": 0.15}], "capture_of_a_carrier": {"check_of_the_relaxation_energy": {"method": "r²SCAN+rVV10 in VASP, on its own structures, corrected for each cell's size", "in_the_first_supercell_at_one_k_point_eV": 0.11, "in_114_atoms_with_four_k_points_eV": 0.11}, "charge_before": 0, "captures": "hole", "zero_phonon_line_eV": 0.98, "relaxation_energy_eV": 0.15, "mean_phonon_energy_meV": 28, "huang_rhys_factor": 5.5, "classical_barrier_to_nonradiative_capture_eV": 1.12, "emission_peak_if_radiative_eV": 0.83, "emission_width_at_300_K_eV": 0.22}}}, "DD-RSH-CAM": {"method": {"name": "DD-RSH-CAM supercell at one k-point, with the atoms relaxed from where r²SCAN+rVV10 left them after a search in PBEsol, and corrected for its size, with r²SCAN+rVV10's changes of energy in a larger supercell of 114 atoms at four k-points", "program": "Our DFT code, after the semilocal runs in VASP 6.6.1, with our own scripts for the search, the relaxations and the size correction", "known_error": "As it's run here, 20 levels of single donors were 0.15 eV from measured ones on average, or 50% of their mean depth, and mostly too deep. The tests of the method as it's run here weren't blind: the calculation, and our rules for which values count, were refined after results on those cases had been seen, though nothing was fitted to them. With an earlier build of VASP, no larger supercell and the atoms held, a blind test missed our pass mark on 17 donors, whose depths were 0.19 eV from measured ones on average (79% of the mean depth)."}, "values": {"host_band_gap_eV": 1.38, "stable_charges": [1, 0, -1], "transition_levels": [{"charges": "+1/0", "above_valence_band_eV": 0.94, "below_conduction_band_eV": 0.44}, {"charges": "0/-1", "above_valence_band_eV": 1.23, "below_conduction_band_eV": 0.16}], "capture_of_a_carrier": {"check_of_the_relaxation_energy": {"method": "r²SCAN+rVV10 in VASP, on its own structures, corrected for each cell's size", "in_the_first_supercell_at_one_k_point_eV": 0.11, "in_114_atoms_with_four_k_points_eV": 0.11}, "charge_before": 0, "captures": "hole", "zero_phonon_line_eV": 0.94, "relaxation_energy_eV": 0.15, "mean_phonon_energy_meV": 28, "huang_rhys_factor": 5.5, "classical_barrier_to_nonradiative_capture_eV": 1.01, "emission_peak_if_radiative_eV": 0.79, "emission_width_at_300_K_eV": 0.22}}}}, "agreement": "The functionals r²SCAN+rVV10, HSE06 and DD-RSH-CAM agree that this defect can turn positive (a donor level) or negative (an acceptor level), and that it is stable at a charge of +1, 0 and −1. A level counts here however deep it is, and needn't dope the crystal. Of the levels that can be compared, (+1/0) differs most: r²SCAN+rVV10, HSE06 and DD-RSH-CAM put it 78%, 70% and 68% of the way up their gaps, and differ by 10% of the gap. These results aren't independent: the hybrids start from r²SCAN+rVV10's structures and spins, or from each other's, and try no other charge, and r²SCAN+rVV10 takes HSE06's band edges.", "formation_energy_from_the_elements_in_mid_gap": {"about": "The guest comes from its element at 0 K, and any atom that it replaces returns to its own, so no compound limits their chemical potentials. The Fermi level is in the middle of HSE06's gap, and each method has its own lowest charge there. The elements have r²SCAN's structures and magnetic orders in each method, but for weak moments and moves worth under 0.05 eV, and any change that r²SCAN found in a larger supercell is added in each. Unless it's noted otherwise, the r²SCAN and rev-vdW-DF2 values are VASP's, shifted by our DFT code's difference from it on single points in r²SCAN. The HSE06 value comes from the same code and supercells as its levels, with no dispersion forces. The rev-vdW-DF2 value comes from single points in VASP on r²SCAN's structures and spins, at each charge within 0.5 eV of the lowest in r²SCAN. HSE06's and rev-vdW-DF2's formation energies haven't been checked against measurements.", "r²SCAN+rVV10": {"program": "VASP, shifted towards our DFT code", "charge": 1, "energy_eV": 0.3}, "HSE06": {"program": "our DFT code", "charge": 1, "energy_eV": 0.72, "by_charge_with_fermi_level_at_valence_band_top_eV": {"+1": 0.01, "0": 0.99, "−1": 2.26}}, "rev-vdW-DF2": {"program": "VASP, shifted towards our DFT code", "charge": 1, "energy_eV": 0.31}, "agreement": {"on_the_sign": "they agree", "spread_eV": 0.42, "spread_as_percent_of_the_mean_size": 95}}, "explaining_quantities": {"about": "These are for the first supercell, and the charges that came out stable, except those whose energy is only an estimate. Each functional relaxes from the last one's structure, and stops once it's predicted to gain under 8 meV more (16 in r²SCAN, after its first step), so distances may be a few hundredths of an Å off its own minimum, or still the last one's. One k-point can split bonds that should be equal, by as much as 6% for a soft centre in a narrow gap, and so a splitting of that size doesn't show a real distortion. A guest's move off its site may be false too. Orbitals are Kohn–Sham ones at the supercell's one k-point, which misses the band edges, and count from that functional's own valence-band top with no correction for the cell's charge, so they aren't transition levels. The nearest atoms needn't all be bonded.", "host_band_edges_on_r²SCAN+rVV10's_structure_with_the_mean_potentials_aligned": {"r²SCAN+rVV10": {"valence_band_top_eV": 0.0, "conduction_band_bottom_eV": 0.98}, "HSE06": {"valence_band_top_eV": -0.24, "conduction_band_bottom_eV": 1.15}}, "host_static_permittivity_in_r²SCAN_principal_values": [6.8, 16.4, 16.4], "r²SCAN+rVV10": {"moments_and_shares": "within VASP's atomic spheres", "nearest_atoms_of_the_replaced_atom_Å": {"Mo": [2.52, 2.53, 2.53]}, "by_charge": {"+1": {"no_atom_moved_in_this_functional": true, "nearest_atoms_Å": {"Mo": [2.44, 2.45, 2.45]}, "guest_off_its_site_Å": 0.12, "largest_move_of_a_host_atom_Å": 0.02, "the_cell's_moment_μB": 0, "highest_filled_orbital": {"eV": -0.3, "percent_on_the_guest": 0}, "lowest_empty_orbital": {"eV": 0.9, "percent_on_the_guest": 4}}, "0": {"nearest_atoms_Å": {"Mo": [2.48, 2.5, 2.59]}, "guest_off_its_site_Å": 0.07, "largest_move_of_a_host_atom_Å": 0.1, "the_cell's_moment_μB": 1, "moment_on_the_guest_μB": 0.04, "highest_filled_orbital": {"eV": 0.79, "percent_on_the_guest": 5}, "lowest_empty_orbital": {"eV": 1.13, "percent_on_the_guest": 4}}, "-1": {"nearest_atoms_Å": {"Mo": [2.53, 2.57, 2.58]}, "guest_off_its_site_Å": 0.03, "largest_move_of_a_host_atom_Å": 0.09, "the_cell's_moment_μB": 2, "moment_on_the_guest_μB": 0.06, "highest_filled_orbital": {"eV": 1.09, "percent_on_the_guest": 4}, "lowest_empty_orbital": {"eV": 1.28, "percent_on_the_guest": 1}}}}, "HSE06": {"moments_and_shares": "Hirshfeld's and Voronoi's, in our DFT code", "nearest_atoms_of_the_replaced_atom_Å": {"Mo": [2.51, 2.51, 2.52]}, "by_charge": {"+1": {"no_atom_moved_in_this_functional": true, "nearest_atoms_Å": {"Mo": [2.43, 2.44, 2.44]}, "guest_off_its_site_Å": 0.12, "largest_move_of_a_host_atom_Å": 0.02, "the_cell's_moment_μB": 0, "highest_filled_orbital": {"eV": -0.32, "percent_on_the_guest": 0}, "lowest_empty_orbital": {"eV": 1.3, "percent_on_the_guest": 3}}, "0": {"nearest_atoms_Å": {"Mo": [2.46, 2.5, 2.57]}, "guest_off_its_site_Å": 0.07, "largest_move_of_a_host_atom_Å": 0.11, "the_cell's_moment_μB": 1, "moment_on_the_guest_μB": 0.05, "highest_filled_orbital": {"eV": 0.54, "percent_on_the_guest": 6}, "lowest_empty_orbital": {"eV": 1.58, "percent_on_the_guest": 4}}, "-1": {"nearest_atoms_Å": {"Mo": [2.53, 2.56, 2.58]}, "guest_off_its_site_Å": 0.03, "largest_move_of_a_host_atom_Å": 0.1, "the_cell's_moment_μB": 2, "moment_on_the_guest_μB": 0.09, "highest_filled_orbital": {"eV": 1.08, "percent_on_the_guest": 6}, "lowest_empty_orbital": {"eV": 1.7, "percent_on_the_guest": 0}}}}, "DD-RSH-CAM": {"moments_and_shares": "Hirshfeld's and Voronoi's, in our DFT code", "nearest_atoms_of_the_replaced_atom_Å": {"Mo": [2.51, 2.52, 2.52]}, "by_charge": {"+1": {"no_atom_moved_in_this_functional": true, "nearest_atoms_Å": {"Mo": [2.43, 2.44, 2.44]}, "guest_off_its_site_Å": 0.12, "largest_move_of_a_host_atom_Å": 0.02, "the_cell's_moment_μB": 0, "highest_filled_orbital": {"eV": -0.31, "percent_on_the_guest": 0}, "lowest_empty_orbital": {"eV": 1.3, "percent_on_the_guest": 3}}, "0": {"nearest_atoms_Å": {"Mo": [2.46, 2.49, 2.57]}, "guest_off_its_site_Å": 0.07, "largest_move_of_a_host_atom_Å": 0.11, "the_cell's_moment_μB": 1, "moment_on_the_guest_μB": 0.04, "highest_filled_orbital": {"eV": 0.47, "percent_on_the_guest": 6}, "lowest_empty_orbital": {"eV": 1.57, "percent_on_the_guest": 4}}, "-1": {"nearest_atoms_Å": {"Mo": [2.53, 2.56, 2.58]}, "guest_off_its_site_Å": 0.04, "largest_move_of_a_host_atom_Å": 0.1, "the_cell's_moment_μB": 2, "moment_on_the_guest_μB": 0.09, "highest_filled_orbital": {"eV": 0.99, "percent_on_the_guest": 5}, "lowest_empty_orbital": {"eV": 1.69, "percent_on_the_guest": 0}}}}}, "structure": {"host": {"relaxed_in": "r²SCAN+rVV10", "relaxed_by": "our DFT code", "cell": {"a": 3.305, "c": 13.093}, "sites": [["Mo", "2c", "1/3", "2/3", 0.25], ["Se", "4f", "1/3", "2/3", 0.6234]], "starting_structure": "a calculated one from the Materials Project"}, "defect_in_r²SCAN+rVV10": {"supercell_vectors_Å": [[9.916, 0.0, 0.0], [4.958, 8.588, 0.0], [0.0, 0.0, 13.093]], "the_16_nearest_atoms_from_the_guest_by_charge_Å": {"+1": [["Mo", -1.65, -0.95, 1.53], ["Mo", 1.66, -0.95, 1.53], ["Mo", 0.0, 1.91, 1.53], ["Se", 0.0, 0.0, 3.2], ["Se", -1.65, -2.86, -0.13], ["Se", 1.65, -2.86, -0.13], ["Se", 3.3, 0.0, -0.13], ["Se", -3.3, 0.0, -0.13], ["Se", 1.65, 2.86, -0.13], ["Se", -1.65, 2.86, -0.13], ["Se", -1.65, -0.95, -3.36], ["Se", 1.66, -0.95, -3.36], ["Se", 0.01, 1.91, -3.35], ["Mo", 0.01, -3.79, 1.54], ["Mo", -3.28, 1.91, 1.54], ["Mo", 3.3, 1.91, 1.54]], "0": [["Mo", -1.63, -0.98, 1.6], ["Mo", 0.01, 1.92, 1.6], ["Mo", 1.69, -1.07, 1.64], ["Se", 0.04, -0.03, 3.25], ["Se", -1.64, 2.83, -0.07], ["Se", -3.28, -0.04, -0.06], ["Se", 1.68, 2.84, -0.06], ["Se", 3.3, -0.04, -0.03], ["Se", -1.62, -2.89, -0.06], ["Se", 1.66, -2.92, -0.08], ["Se", 0.02, 1.87, -3.28], ["Se", -1.63, -0.99, -3.28], ["Se", 1.67, -0.99, -3.28], ["Mo", -3.27, 1.87, 1.6], ["Mo", 3.33, 1.9, 1.6], ["Mo", 0.03, -3.85, 1.6]], "-1": [["Mo", -1.68, -0.96, 1.63], ["Mo", 1.69, -1.02, 1.64], ["Mo", -0.04, 1.99, 1.65], ["Se", 0.01, 0.02, 3.26], ["Se", 3.29, 0.0, -0.02], ["Se", -1.66, -2.85, -0.04], ["Se", 1.64, 2.86, -0.02], ["Se", -3.3, 0.0, -0.04], ["Se", 1.64, -2.87, -0.06], ["Se", -1.67, 2.87, -0.06], ["Se", -1.65, -0.94, -3.25], ["Se", 1.65, -0.94, -3.26], ["Se", 0.0, 1.91, -3.26], ["Mo", 0.01, -3.8, 1.62], ["Mo", -3.3, 1.92, 1.62], ["Mo", 3.32, 1.93, 1.62]]}}}, "notes": {"on all the methods": ["Charges from +1 to −1 were calculated, in a supercell of 54 atoms whose images lie 9.9 Å apart. There, at one mean-value k-point, away from Γ, VASP relaxed 29 defect structures with PBEsol, and then, with r²SCAN+rVV10, the best at each charge that the defect held. A relaxation stops, often at its first step in the second functional, once it is predicted to gain under 4 meV more in the first or 8 meV in the second (16 after its first step), and that gain is counted. One that runs out of steps may have up to 50 meV left. The size correction (after Kumagai and Oba) uses a static permittivity of 6.8 to 16.4 by axis. That correction takes the crystal as uniform, and served for the search's comparisons of sites, structures and spins in PBEsol and r²SCAN+rVV10, and for relaxation energies. For the formation energies and levels it was then replaced, in each functional and supercell, by a like correction for a Gaussian charge in a stack of dielectric slabs, one for each layer, with 0.6 Å of vacuum between them and the same overall permittivities. That includes a dipole across the nearest gap between layers, whose size was matched to the far atoms' potentials. None of the tests against measurements used the slabs. Of the structures in PBEsol, 20 began from random distortions, at charges of +1, 0 and −1. Where PBEsol left other forms near the best there, the lowest few were relaxed in r²SCAN+rVV10 too. That stage found no clearly lower state that is counted.", "Each layer's mean position in its plane was held, since in a supercell one defect can make whole layers slide, as it couldn't in a large crystal.", "Only the nearest neighbours are listed, so longer bonds may be left out.", "Every value leaves out spin–orbit coupling, which in r²SCAN+rVV10 hardly changes the host's gap.", "The host was relaxed with its symmetry kept. On a coarser k-mesh that both codes took, VASP's gap with the supercell's PAW files differs from our DFT code's in HSE06 by −0.001 eV (−0.1%), and in DD-RSH-CAM by +0.014 eV (+1.0%).", "DD-RSH-CAM's share of exact exchange comes from the electronic permittivity in r²SCAN, and wasn't made self-consistent. Fitted to the screening in the random-phase approximation on r²SCAN's bands, its inverse range is 1.35 Å⁻¹.", "The search can still miss a lower structure. In 91 settled defects of a random sample, twelve further random starting structures at each charge that they held lowered the least energy at some Fermi level by over 0.1 eV in 11, in r²SCAN's first supercell. The median of those falls was 0.4 eV (17% of the gap), and the largest 1.9 eV. Counting unstable charges too, 27 of 424 states fell by over 0.1 eV. This record's values include no such further random structures.", "To scale any error here, 0.1 eV is 7.2% of this crystal's gap in HSE06. The tests and other runs of ours that the methods' notes cite mostly used earlier builds of the programs."], "on r²SCAN+rVV10": ["Aligned by the mean electrostatic potential, HSE06's valence-band top lies 0.24 eV below r²SCAN+rVV10's, and its conduction-band bottom 0.18 eV above r²SCAN+rVV10's, whose gap is 0.98 eV with the supercell's settings. Unless it is said below, a deep level stays put while those edges move, so its depth changes by that edge's shift.", "With r²SCAN+rVV10, VASP also relaxed the states that are stable or nearly so in a larger supercell, of 114 atoms whose images lie 14.4 Å apart, and corrected them likewise. That changed their energies by −0.01 eV at +1, 0.00 eV at 0, 0.00 eV at 0 with the electron trapped and −0.06 eV at −1. In that cell they and the perfect crystal were last relaxed with four k-points in place of one, which by itself changed their energies by up to 0.02 eV, except that a state with a trapped or a widely spread carrier kept one, and takes that change from a state without it. The results include those changes, while the structures and the relaxation that follows a capture are the first cell's. Any other charge takes the change of the nearest one that was repeated without a trapped carrier. Counting from the valence-band top, the first cell alone gave (+1/0) at 1.08 eV.", "At a charge of +1, it has 3 Mo at 2.45 Å, where Se had 3 Mo at 2.53 Å. At a charge of 0, with one unpaired electron and 72% of the atoms' spin on two Mo, it has 3 Mo at 2.48 to 2.59 Å, where Se had 3 Mo at 2.53 Å. At a charge of −1, with two unpaired electrons and 74% of the atoms' spin on three Mo, it has 3 Mo at 2.53 to 2.58 Å, where Se had 3 Mo at 2.53 Å.", "At a charge of 0 the defect can capture a hole from the valence-band top, which frees 1.09 eV. The atoms then move, by 1.5 amu^½ Å in mass-weighted distance, and give 0.11 eV to phonons, so the emission peaks at 0.97 eV. By the forces that set off that motion, the phonons' mean energy is 28 meV, and so the Huang–Rhys factor is 4.0. That makes the band 0.13 eV wide at half its height in the cold, and 0.19 eV at 300 K. The two states' parabolas cross 2.1 eV up, which is the classical barrier to capture without light. Any error in HSE06's gap passes into these energies. Stiff modes rule the phonons' mean energy, so the Huang–Rhys factor is a lower bound. In our tests of an earlier version of this method in GaN, emission peaks were 0.15 to 0.9 eV too low, or 4 to 26% of its gap.", "Cl₂ is taken as no richer than at 1000 K and 1 bar, and all else is at 0 K.", "The level (0/−1) lies inside r²SCAN's own conduction band, and would leave the gap if it moved with that edge to HSE06's. The level (0/−1) lies so near the conduction-band bottom that the charge −1 may not be stable.", "The chemical potentials rest on energies at 0 K in r²SCAN+rVV10, by our DFT code, of the elements, the host and any competing phases, each relaxed within its symmetry and searched for lower magnetic states in small cells. Those phases were picked from lists of known and predicted crystals by earlier calculations and learned potentials' estimates, so one may have been missed. Unmeasured cells that seem to be only the host with a little of the guest weren't counted.", "The formation energy depends only on the difference between the two chemical potentials, and other pairs may give the same."], "on HSE06": ["Our DFT code then relaxed the perfect cell and five of the defect's structures in HSE06, on the same lattice but without dispersion forces. The perfect cell's atoms moved by up to 0.02 Å, which gained 0.16 eV, and the defect's structures were given the same moves beforehand. The valence-band top and the gap of 1.41 eV are HSE06's by our DFT code for the crystal's own cell, whose atoms were relaxed likewise, but on a k-mesh and with its symmetry kept. That widened the gap by 0.02 eV.", "At each structure's end our DFT code searched for a lower electronic state, with the net spin free. The atoms were held in that search, so it can miss a state that is lower only once they have moved. For the states that count it found none more than 0.03 eV lower.", "With r²SCAN+rVV10, VASP also relaxed the states that are stable or nearly so in a larger supercell, of 114 atoms whose images lie 14.4 Å apart, and corrected them likewise. That changed their energies by −0.01 eV at +1, 0.00 eV at 0 and −0.06 eV at −1. In that cell they and the perfect crystal were last relaxed with four k-points in place of one, which by itself changed their energies by up to 0.02 eV, except that a state with a trapped or a widely spread carrier kept one, and takes that change from a state without it. HSE06 wasn't run in that cell, and its energies at those charges are given the same changes. Any other charge takes the change of the nearest one that was repeated without a trapped carrier. Where its own electron is spread and not trapped, that state takes the change of the one without it.", "As the Fermi level rises through the gap, the defect's charge goes from +1 to 0, then −1. (+1/0) lies 0.98 eV above the valence-band top and 0.43 eV below the conduction-band bottom. (0/−1) lies 1.27 eV above the valence-band top and 0.15 eV below the conduction-band bottom.", "Counting from the valence-band top, the study from r²SCAN+rVV10's energies, in HSE06's gap of 1.39 eV on r²SCAN's structure, has (+1/0) at 1.09 eV; (0/−1) at 1.34 eV.", "At a charge of +1, it has 3 Mo at 2.44 Å, where Se had 3 Mo at 2.51 Å. At a charge of 0, with one unpaired electron and 70% of the atoms' spin on two Mo, it has 3 Mo at 2.46 to 2.57 Å, where Se had 3 Mo at 2.51 Å. At a charge of −1, with two unpaired electrons and 76% of the atoms' spin on three Mo, it has 3 Mo at 2.53 to 2.58 Å, where Se had 3 Mo at 2.51 Å.", "The defect's own relaxation in HSE06 gained 0.00 eV at +1, 0.01 eV at 0 and 0.02 eV at −1.", "At a charge of 0 the defect can capture a hole from the valence-band top, which frees 0.98 eV. The atoms then move, by 1.7 amu^½ Å in mass-weighted distance, and give 0.15 eV to phonons, so the emission peaks at 0.83 eV. By the forces that set off that motion, the phonons' mean energy is 28 meV, and so the Huang–Rhys factor is 5.5. That makes the band 0.15 eV wide at half its height in the cold, and 0.22 eV at 300 K. The two states' parabolas cross 1.1 eV up, which is the classical barrier to capture without light. Any error in HSE06's gap passes into these energies. Stiff modes rule the phonons' mean energy, so the Huang–Rhys factor is a lower bound. This hybrid's light, as it's calculated here, wasn't checked against measurement."], "on DD-RSH-CAM": ["Our DFT code then relaxed the perfect cell and five of the defect's structures in DD-RSH-CAM, on the same lattice but without dispersion forces. The perfect cell's atoms moved by up to 0.02 Å, which gained 0.14 eV, and the defect's structures were given the same moves beforehand. The valence-band top and the gap of 1.38 eV are DD-RSH-CAM's by our DFT code for the crystal's own cell, whose atoms were relaxed likewise, but on a k-mesh and with its symmetry kept. That widened the gap by 0.02 eV. DD-RSH-CAM's share of exact exchange falls from 100% at short range to 8% at long range, which is the inverse of the crystal's electronic permittivity, and is half way between at 0.4 Å. Where a band edge is made of d levels whose shell isn't full, DD-RSH-CAM's gap can be far too wide: by 1 to 3 eV in the monoxides from MnO to NiO (Liu et al., 2020, J. Phys.: Condens. Matter 32, 015502). In our tests it is 0.7 eV too wide in TiO₂, whose shell is empty, and in LiCoO₂, whose cobalt has no moment, it is 6.5 eV where HSE06 gives 4.2.", "At each structure's end our DFT code searched for a lower electronic state, with the net spin free. The atoms were held in that search, so it can miss a state that is lower only once they have moved. For the states that count it found none more than 0.03 eV lower.", "With r²SCAN+rVV10, VASP also relaxed the states that are stable or nearly so in a larger supercell, of 114 atoms whose images lie 14.4 Å apart, and corrected them likewise. That changed their energies by −0.01 eV at +1, 0.00 eV at 0 and −0.06 eV at −1. In that cell they and the perfect crystal were last relaxed with four k-points in place of one, which by itself changed their energies by up to 0.02 eV, except that a state with a trapped or a widely spread carrier kept one, and takes that change from a state without it. DD-RSH-CAM wasn't run in that cell, and its energies at those charges are given the same changes. Any other charge takes the change of the nearest one that was repeated without a trapped carrier. Where its own electron is spread and not trapped, that state takes the change of the one without it.", "As the Fermi level rises through the gap, the defect's charge goes from +1 to 0, then −1. (+1/0) lies 0.94 eV above the valence-band top and 0.44 eV below the conduction-band bottom. (0/−1) lies 1.23 eV above the valence-band top and 0.16 eV below the conduction-band bottom.", "Counting from the valence-band top, the study from r²SCAN+rVV10's energies, in HSE06's gap of 1.4 eV, has (+1/0) at 1.09 eV; (0/−1) at 1.34 eV. That puts (+1/0) 0.31 eV and (0/−1) 0.05 eV below HSE06's conduction-band bottom.", "At a charge of +1, it has 3 Mo at 2.44 Å, where Se had 3 Mo at 2.51 Å. At a charge of 0, with one unpaired electron and 68% of the atoms' spin on two Mo, it has 3 Mo at 2.46 to 2.57 Å, where Se had 3 Mo at 2.51 Å. At a charge of −1, with two unpaired electrons and 75% of the atoms' spin on three Mo, it has 3 Mo at 2.53 to 2.58 Å, where Se had 3 Mo at 2.51 Å.", "The defect's own relaxation in DD-RSH-CAM gained 0.00 eV at +1, 0.01 eV at 0 and 0.02 eV at −1.", "At a charge of 0 the defect can capture a hole from the valence-band top, which frees 0.94 eV. The atoms then move, by 1.7 amu^½ Å in mass-weighted distance, and give 0.15 eV to phonons, so the emission peaks at 0.79 eV. By the forces that set off that motion, the phonons' mean energy is 28 meV, and so the Huang–Rhys factor is 5.5. That makes the band 0.15 eV wide at half its height in the cold, and 0.22 eV at 300 K. The two states' parabolas cross 1.0 eV up, which is the classical barrier to capture without light. Any error in DD-RSH-CAM's gap passes into these energies. Stiff modes rule the phonons' mean energy, so the Huang–Rhys factor is a lower bound. This hybrid's light, as it's calculated here, wasn't checked against measurement."]}, "run_times": ["HSE06 single point, with a search for lower states, in our DFT code, 2 runs (54 atoms): 280 to 1,476 s each on 8 vCPUs (Intel Xeon).", "HSE06 relaxation, with a search for lower states, in our DFT code, 5 runs (54 atoms): 385 to 3,191 s each on 8 vCPUs (AMD EPYC, Intel Xeon).", "HSE06 band edges of the host in our DFT code, 2 runs (6 atoms): 14 to 16 s each on 16 vCPUs (AMD EPYC, Intel Xeon).", "HSE06 relaxation of the host's own cell in our DFT code (6 atoms): 10 s on 8 vCPUs (AMD EPYC).", "HSE06 relaxation, with a search for lower states, in our DFT code (54 atoms): 38 s on one H100.", "DD-RSH-CAM single point, with a search for lower states, in our DFT code, 2 runs (54 atoms): 208 to 1,302 s each on 8 vCPUs (AMD EPYC, Intel Xeon).", "DD-RSH-CAM relaxation, with a search for lower states, in our DFT code, 5 runs (54 atoms): 599 to 4,559 s each on 8 vCPUs (AMD EPYC, Intel Xeon).", "DD-RSH-CAM band edges of the host in our DFT code, 2 runs (6 atoms): 22 to 23 s each on 16 vCPUs (AMD EPYC, Intel Xeon).", "DD-RSH-CAM relaxation of the host's own cell in our DFT code (6 atoms): 13 s on 8 vCPUs (AMD EPYC).", "DD-RSH-CAM relaxation, with a search for lower states, in our DFT code (54 atoms): 40 s on one H100.", "HSE06 single point of a reference in our DFT code, 2 runs (2 to 3 atoms): 5 to 19 s each on 8 vCPUs (AMD EPYC).", "r²SCAN+rVV10 single point, with a search for lower states, in our DFT code, 4 runs (54 atoms): 124 to 255 s each on 8 vCPUs (AMD EPYC).", "r²SCAN+rVV10 single point of a reference in our DFT code, 2 runs (2 to 3 atoms): 3 to 4 s each on 8 vCPUs (AMD EPYC).", "G₀W₀ of the host in our DFT code (6 atoms): 16 s on 16 vCPUs (AMD EPYC).", "G₀W₀ of a doped supercell in our DFT code (54 atoms): 88 s on 16 vCPUs (AMD EPYC)."]}